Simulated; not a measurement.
{"material": "TiSi on 3C-SiC(001)", "family": "contacts to silicon carbide", "design": {"semiconductor": "3C-SiC", "face": "(001)", "contact": "TiSi"}, "name": "TiSi on 3C-SiC(001)", "semiconductor": "3C-SiC", "semiconductor_face": "(001)", "contact": "TiSi", "contact_structure": "FeB type", "contact_space_group": "Pnma", "spin": "none, so any magnetic order is left out", "terminating_element": null, "segregated_element": null, "method": "Periodic cells of alternating semiconductor and contact, each with two interfaces and its own orientation of the contact, which takes the strain. The learned potential PET-MAD chose each cell's endings and arrangement. Our DFT code then relaxed all but the semiconductor's middle in r²SCAN (PAW, 480 eV). A barrier joins r²SCAN's Fermi level to the bulk's HSE06 band edges through the electrostatic potential in that middle, with spin–orbit coupling in the valence edge. It and the interface energy are means of the cell's two interfaces. The interface energy is against the bulk semiconductor and the strained contact, whose strain energy is the learned potential's, at the chemical potentials given, which are in the middle of any range that is left free, and against the pure element for any added atoms. That with no reservoir has each cell at the potentials that favour it least, of those that the two crystals allow. A relaxation has settled once its forces are under 0.12 eV/Å and the next step promises under 0.03 eV, or once they are under 0.35 eV/Å and two steps have gained under 0.03 eV.", "check_against_measurements": {"summary": "This method failed its comparison with measurements on such contacts. Against 8 published barriers of cleanly laid or reacted contacts on bare 6H-SiC, it was 0.39 eV off (root mean square), and 0.18 eV too high on average. Seven more, on oxygen-covered 3C-SiC, were 0.71 eV too low. Over all 15, the difference between two contacts was 0.51 eV off, which is worse than the 0.41 eV of predicting none, and had the right sign in only 12 of 23 pairs that differ by 0.2 eV or more. Most compounds, and interface energies, are unchecked. The calculated gaps are 0.11 to 0.14 eV under the measured ones in Hara's thesis (Kyoto University). So these values are this method's, and aren't known to be a real contact's.", "properties": {}}, "notes": ["every interface is clean and at 0 K; the search lets the outer 3 to 4 Å of each crystal mix, which for a reactive metal can take up most or all of the contact, as that may be only 11 Å thick", "the search is short and can miss the lowest arrangement, and the barriers have no image lowering or band bending", "the k-mesh is shifted to leave out the zone's centre, so states at a band's very edge aren't sampled; a negative barrier means that the Fermi level lies in the band, and its size is rough", "VASP supplied the band edges' small steps from the k-mesh to the true extrema, and the spin–orbit shift"], "electron_barrier_eV": 0.36, "hole_barrier_eV": 1.86, "hse06_band_gap_eV": 2.22, "interface_energy_J_per_m2": 2.41, "interface_energy_with_no_reservoir_J_per_m2": 2.58, "values_are": "means over the cells", "cells_without_a_result": 0, "barrier_standard_error_eV": 0.2, "barrier_standard_error_is": "from the difference between a cell's two interfaces", "chemical_potentials_against_the_elements_eV": {"Si": -0.36, "C": -0.36, "Ti": -1.25}, "cells": [{"contact_face": "(011)", "contact_strains_percent": [-0.2, -5.4], "area_angstrom2": 37.9, "formula": "C38Si52Ti16", "electron_barrier_eV": 0.54, "hole_barrier_eV": 1.68, "interface_energy_J_per_m2": 2.15, "rough_electron_barriers_at_the_semiconductors_upper_and_lower_faces_from_the_field_in_its_middle_eV": [0.15, 0.93], "k_mesh": [4, 4, 1], "largest_force_eV_per_angstrom": 0.073, "relaxation_settled": true, "thickest_mixed_layer_angstrom": 0.0, "contact_atoms": 32, "contact_atoms_over_3.6_angstrom_from_the_semiconductors": 18, "structure_from_the_learned_potential": {"lattice_angstrom": [[6.157, 0.0, 0.0], [0.0, 6.157, 0.0], [-2.587, -3.077, 32.73]], "species": ["Ti", "Ti", "Si", "Si", "Si", "Si", "Ti", "Ti", "Ti", "Ti", "C", "C", "Si", "Si", "Si", "Si", "C", "C", "C", "C", "Si", "Si", "Si", "Si", "C", "C", "C", "C", "Si", "Si", "Si", "Si", "C", "C", "C", "C", "Si", "Si", "Si", "Si", "C", "C", "C", "C", "Si", "Si", "Si", "Si", "C", "C", "C", "C", "Si", "Si", "Si", "Si", "C", "C", "C", "C", "Si", "Si", "Si", "Si", "C", "C", "C", "C", "Si", "Si", "Si", "Si", "C", "C", "C", "C", "Si", "Si", "Si", "Si", "C", "C", "C", "C", "Si", "Si", "Si", "Si", "Ti", "Ti", "Ti", "Ti", "Si", "Si", "Si", "Si", "Ti", "Ti", "Ti", "Ti", "Si", "Si", "Si", "Si", "Ti", "Ti"], "cartesian_positions_angstrom": [[2.702, 0.467, -13.188], [5.78, 5.672, -13.187], [4.72, 1.825, -12.449], [1.642, 4.318, -12.445], [0.76, 1.26, -11.677], [3.835, 4.88, -11.675], [5.896, 3.438, -10.824], [2.817, 2.701, -10.822], [4.784, 0.597, -10.269], [1.698, 5.541, -10.26], [4.558, 2.806, -9.335], [1.48, 3.352, -9.334], [6.132, 3.072, -8.2], [3.052, 3.091, -8.2], [3.149, 0.038, -8.178], [0.022, 6.129, -8.172], [3.1, 4.622, -7.087], [0.02, 1.544, -7.081], [3.056, 1.569, -7.066], [6.134, 4.595, -7.066], [1.541, 4.617, -6.006], [4.618, 1.548, -6.002], [1.538, 1.538, -5.984], [4.616, 4.623, -5.982], [1.538, -0.004, -4.901], [1.54, 3.084, -4.898], [4.616, 0.009, -4.9], [4.618, 3.079, -4.895], [3.079, 3.079, -3.81], [3.079, 0.0, -3.81], [6.157, 3.079, -3.81], [6.157, 0.0, -3.81], [3.079, 4.618, -2.721], [3.079, 1.539, -2.721], [6.157, 4.618, -2.721], [6.157, 1.539, -2.721], [4.618, 1.539, -1.633], [4.618, 4.618, -1.633], [1.539, 1.539, -1.633], [1.539, 4.618, -1.633], [4.618, 3.079, -0.544], [4.618, 0.0, -0.544], [1.539, 3.079, -0.544], [1.539, 0.0, -0.544], [0.0, 0.0, 0.544], [0.0, 3.079, 0.544], [3.079, 0.0, 0.544], [3.079, 3.079, 0.544], [0.0, 1.539, 1.633], [0.0, 4.618, 1.633], [3.079, 1.539, 1.633], [3.079, 4.618, 1.633], [1.539, 4.618, 2.721], [1.539, 1.539, 2.721], [4.618, 4.618, 2.721], [4.618, 1.539, 2.721], [1.539, 0.0, 3.81], [1.539, 3.079, 3.81], [4.618, 0.0, 3.81], [4.618, 3.079, 3.81], [3.079, 3.078, 4.898], [3.079, 0.0, 4.896], [6.158, 3.076, 4.898], [6.157, -0.003, 4.895], [0.001, 1.534, 5.988], [3.08, 4.62, 5.989], [6.156, 4.616, 5.992], [3.078, 1.537, 5.993], [4.621, 1.534, 7.074], [1.542, 4.614, 7.072], [4.616, 4.62, 7.077], [1.536, 1.529, 7.076], [4.614, 3.074, 8.166], [1.535, 3.074, 8.166], [4.624, 0.004, 8.183], [1.546, 6.145, 8.182], [3.072, 3.049, 9.241], [6.15, 3.096, 9.242], [0.007, -0.0, 9.265], [3.085, 6.144, 9.266], [3.094, 4.591, 10.314], [0.016, 1.553, 10.315], [3.056, 1.504, 10.384], [6.133, 4.641, 10.385], [1.572, 4.414, 11.367], [4.652, 1.733, 11.367], [4.554, 4.278, 11.486], [1.479, 1.867, 11.485], [6.028, 5.803, 12.75], [2.951, 0.344, 12.752], [1.938, 3.499, 13.658], [5.014, 2.646, 13.659], [0.878, 1.271, 14.28], [3.956, 4.876, 14.281], [3.075, 1.742, 14.981], [6.155, 4.403, 14.98], [5.088, 0.472, 15.824], [2.009, 5.672, 15.826], [1.026, 2.59, 16.486], [4.104, 3.554, 16.486], [3.033, 1.27, 17.343], [6.11, 4.875, 17.342], [5.239, 1.835, 17.983], [2.161, 4.31, 17.982], [1.085, 0.488, 18.782], [4.164, 5.656, 18.786]]}, "structure_relaxed_in_r2scan": {"lattice_angstrom": [[6.157, 0.0, 0.0], [0.0, 6.157, 0.0], [-2.678, -3.078, 32.753]], "species": ["Ti", "Ti", "Si", "Si", "Si", "Si", "Ti", "Ti", "Ti", "Ti", "C", "C", "Si", "Si", "Si", "Si", "C", "C", "C", "C", "Si", "Si", "Si", "Si", "C", "C", "C", "C", "Si", "Si", "Si", "Si", "C", "C", "C", "C", "Si", "Si", "Si", "Si", "C", "C", "C", "C", "Si", "Si", "Si", "Si", "C", "C", "C", "C", "Si", "Si", "Si", "Si", "C", "C", "C", "C", "Si", "Si", "Si", "Si", "C", "C", "C", "C", "Si", "Si", "Si", "Si", "C", "C", "C", "C", "Si", "Si", "Si", "Si", "C", "C", "C", "C", "Si", "Si", "Si", "Si", "Ti", "Ti", "Ti", "Ti", "Si", "Si", "Si", "Si", "Ti", "Ti", "Ti", "Ti", "Si", "Si", "Si", "Si", "Ti", "Ti"], "cartesian_positions_angstrom": [[2.749, 0.489, -13.181], [5.828, 5.656, -13.178], [4.759, 1.827, -12.458], [1.682, 4.319, -12.458], [0.784, 1.268, -11.698], [3.862, 4.878, -11.696], [5.916, 3.438, -10.821], [2.838, 2.704, -10.823], [4.759, 0.597, -10.271], [1.679, 5.55, -10.268], [4.553, 2.787, -9.334], [1.474, 3.37, -9.335], [6.122, 3.064, -8.2], [3.044, 3.092, -8.2], [3.112, 0.03, -8.17], [0.037, 6.124, -8.17], [3.097, 4.615, -7.086], [0.017, 1.54, -7.088], [3.052, 1.569, -7.074], [6.13, 4.587, -7.073], [1.537, 4.605, -6.005], [4.615, 1.551, -6.005], [1.536, 1.539, -5.982], [4.615, 4.616, -5.98], [1.537, -0.009, -4.904], [1.54, 3.078, -4.89], [4.615, 0.008, -4.904], [4.618, 3.077, -4.889], [3.079, 3.079, -3.81], [3.079, 0.0, -3.81], [6.157, 3.079, -3.81], [6.157, 0.0, -3.81], [3.079, 4.618, -2.721], [3.079, 1.539, -2.721], [6.157, 4.618, -2.721], [6.157, 1.539, -2.721], [4.618, 1.539, -1.633], [4.618, 4.618, -1.633], [1.539, 1.539, -1.633], [1.539, 4.618, -1.633], [4.618, 3.079, -0.544], [4.618, 0.0, -0.544], [1.539, 3.079, -0.544], [1.539, 0.0, -0.544], [0.0, 0.0, 0.544], [0.0, 3.079, 0.544], [3.079, 0.0, 0.544], [3.079, 3.079, 0.544], [0.0, 1.539, 1.633], [0.0, 4.618, 1.633], [3.079, 1.539, 1.633], [3.079, 4.618, 1.633], [1.539, 4.618, 2.721], [1.539, 1.539, 2.721], [4.618, 4.618, 2.721], [4.618, 1.539, 2.721], [1.539, 0.0, 3.81], [1.539, 3.079, 3.81], [4.618, 0.0, 3.81], [4.618, 3.079, 3.81], [3.08, 3.078, 4.898], [3.08, 0.0, 4.896], [6.159, 3.078, 4.898], [6.158, -0.002, 4.896], [0.005, 1.535, 5.988], [3.084, 4.619, 5.988], [6.161, 4.617, 5.993], [3.082, 1.538, 5.992], [4.626, 1.534, 7.076], [1.548, 4.62, 7.077], [4.621, 4.624, 7.08], [1.542, 1.53, 7.08], [4.619, 3.076, 8.165], [1.541, 3.077, 8.166], [4.633, 0.005, 8.177], [1.555, 6.148, 8.177], [3.078, 3.048, 9.247], [6.156, 3.104, 9.246], [0.018, 0.008, 9.271], [3.097, 6.144, 9.271], [3.106, 4.586, 10.324], [0.027, 1.565, 10.323], [3.067, 1.504, 10.382], [6.145, 4.647, 10.383], [1.578, 4.424, 11.392], [4.657, 1.726, 11.391], [4.569, 4.301, 11.51], [1.491, 1.849, 11.509], [6.044, 5.772, 12.82], [2.965, 0.376, 12.819], [1.916, 3.512, 13.662], [4.995, 2.635, 13.662], [0.845, 1.289, 14.305], [3.923, 4.858, 14.304], [3.059, 1.763, 15.012], [6.138, 4.383, 15.012], [5.052, 0.48, 15.817], [1.973, 5.667, 15.817], [0.99, 2.581, 16.516], [4.069, 3.565, 16.515], [2.997, 1.256, 17.358], [6.075, 4.89, 17.359], [5.211, 1.832, 17.996], [2.133, 4.314, 17.996], [1.059, 0.498, 18.815], [4.138, 5.647, 18.815]]}}, {"contact_face": "(001)", "contact_strains_percent": [5.8, -5.2], "area_angstrom2": 47.4, "formula": "C45Si74Ti26", "electron_barrier_eV": 0.19, "hole_barrier_eV": 2.04, "interface_energy_J_per_m2": 2.67, "rough_electron_barriers_at_the_semiconductors_upper_and_lower_faces_from_the_field_in_its_middle_eV": [0.1, 0.27], "k_mesh": [4, 4, 1], "largest_force_eV_per_angstrom": 0.038, "relaxation_settled": true, "thickest_mixed_layer_angstrom": 0.0, "contact_atoms": 50, "contact_atoms_over_3.6_angstrom_from_the_semiconductors": 35, "structure_from_the_learned_potential": {"lattice_angstrom": [[3.079, 6.157, 0.0], [-6.157, 3.079, 0.0], [-0.914, 2.689, 37.338]], "species": ["Si", "Si", "Ti", "Ti", "Ti", "Si", "Si", "Ti", "Ti", "Si", "Si", "Ti", "Ti", "Si", "Si", "Si", "Si", "Si", "C", "C", "C", "C", "C", "Si", "Si", "Si", "Si", "Si", "C", "C", "C", "C", "C", "Si", "Si", "Si", "Si", "Si", "C", "C", "C", "C", "C", "Si", "Si", "Si", "Si", "Si", "C", "C", "C", "C", "C", "Si", "Si", "Si", "Si", "Si", "C", "C", "C", "C", "C", "Si", "Si", "Si", "Si", "Si", "C", "C", "C", "C", "C", "Si", "Si", "Si", "Si", "Si", "C", "C", "C", "C", "C", "Si", "Si", "Si", "Si", "Si", "C", "C", "C", "C", "C", "Si", "Si", "Si", "Si", "Si", "C", "C", "C", "C", "C", "Si", "Si", "Si", "Si", "Si", "Ti", "Si", "Ti", "Si", "Ti", "Si", "Ti", "Si", "Ti", "Ti", "Ti", "Si", "Si", "Si", "Si", "Ti", "Ti", "Ti", "Ti", "Si", "Si", "Si", "Si", "Ti", "Ti", "Ti", "Ti", "Si", "Si", "Si", "Si", "Ti", "Ti", "Ti", "Ti", "Si", "Si"], "cartesian_positions_angstrom": [[-0.515, 6.709, -14.926], [2.493, 5.216, -14.889], [-1.242, 1.527, -14.784], [-4.329, 3.047, -14.752], [1.41, 2.941, -13.592], [-2.356, 6.948, -13.494], [0.712, 5.392, -13.324], [-1.648, 4.481, -13.356], [-0.097, 7.645, -12.488], [-0.76, 2.345, -12.392], [-3.849, 3.953, -12.32], [-3.206, 9.037, -12.208], [-2.964, 6.169, -11.165], [-1.118, 4.538, -10.497], [1.266, 4.7, -10.408], [-4.882, 4.511, -10.343], [-1.293, 7.829, -10.285], [-1.747, 1.542, -10.291], [-4.596, 6.146, -9.362], [-1.569, 6.153, -9.338], [-1.517, 3.104, -9.277], [1.529, 6.163, -9.22], [-4.614, 3.107, -9.143], [0.012, 3.074, -8.197], [-3.078, 6.142, -8.189], [-0.032, 6.164, -8.181], [-3.046, 3.12, -8.149], [3.059, 6.146, -8.136], [-0.0, 4.615, -7.102], [-3.091, 7.675, -7.089], [-3.083, 1.55, -7.088], [0.004, 1.549, -7.082], [-3.069, 4.639, -7.07], [-1.541, 1.544, -5.992], [-1.541, 7.696, -5.992], [1.533, 4.615, -5.991], [-1.531, 4.622, -5.986], [-4.618, 4.624, -5.984], [-4.62, 3.08, -4.906], [1.536, 3.082, -4.899], [1.54, 6.158, -4.908], [-1.541, 3.081, -4.903], [-1.535, 6.16, -4.902], [0.0, 6.157, -3.81], [-3.079, 3.079, -3.81], [-3.079, 6.157, -3.81], [0.0, 0.0, -3.81], [0.0, 3.079, -3.81], [-3.079, 1.539, -2.721], [-3.079, 4.618, -2.721], [-3.079, 7.696, -2.721], [0.0, 1.539, -2.721], [0.0, 4.618, -2.721], [1.539, 4.618, -1.633], [-1.539, 1.539, -1.633], [-1.539, 4.618, -1.633], [-1.539, 7.696, -1.633], [-4.618, 4.618, -1.633], [1.539, 6.157, -0.544], [-1.539, 3.079, -0.544], [-1.539, 6.157, -0.544], [-4.618, 3.079, -0.544], [1.539, 3.079, -0.544], [-3.079, 6.157, 0.544], [0.0, 0.0, 0.544], [0.0, 3.079, 0.544], [0.0, 6.157, 0.544], [-3.079, 3.079, 0.544], [-3.079, 7.696, 1.633], [0.0, 1.539, 1.633], [0.0, 4.618, 1.633], [-3.079, 1.539, 1.633], [-3.079, 4.618, 1.633], [-1.539, 4.618, 2.721], [-1.539, 7.696, 2.721], [-4.618, 4.618, 2.721], [1.539, 4.618, 2.721], [-1.539, 1.539, 2.721], [-1.539, 6.157, 3.81], [-4.618, 3.079, 3.81], [1.539, 3.079, 3.81], [1.539, 6.157, 3.81], [-1.539, 3.079, 3.81], [-0.001, 3.074, 4.89], [-0.001, 6.152, 4.9], [-3.078, 3.086, 4.889], [-3.074, 6.154, 4.899], [-0.0, -0.003, 4.896], [-3.064, 1.556, 5.974], [0.022, 1.54, 5.993], [-3.088, 7.692, 5.997], [-0.027, 4.595, 5.998], [-3.076, 4.615, 6.007], [-1.52, 7.711, 7.052], [-1.516, 1.546, 7.055], [1.504, 4.593, 7.066], [-4.602, 4.622, 7.088], [-1.556, 4.598, 7.118], [1.486, 6.154, 8.078], [-1.545, 6.17, 8.132], [-4.579, 3.094, 8.181], [-1.498, 3.04, 8.226], [1.524, 3.062, 8.249], [-3.152, 9.025, 9.115], [-0.01, 6.311, 9.186], [-3.046, 6.576, 9.187], [-3.005, 2.699, 9.291], [-0.014, 3.09, 9.418], [-4.52, 4.386, 10.208], [-0.053, 4.837, 11.128], [-0.591, 7.399, 11.429], [-2.955, 6.135, 11.443], [2.488, 5.545, 11.518], [-1.421, 1.699, 12.368], [0.888, 2.759, 12.499], [-4.572, 3.334, 12.537], [-2.14, 4.127, 12.609], [0.45, 5.58, 13.726], [-2.593, 7.182, 13.81], [-3.243, 1.936, 13.932], [-0.245, 0.416, 13.991], [1.338, 3.487, 14.938], [-1.75, 5.041, 14.954], [-4.134, 4.096, 15.074], [-1.049, 2.589, 15.066], [2.459, 5.737, 16.345], [-0.619, 7.284, 16.32], [-3.009, 6.361, 16.439], [0.075, 4.817, 16.418], [-4.543, 3.279, 17.453], [-1.466, 1.744, 17.44], [0.922, 2.673, 17.561], [-2.152, 4.212, 17.565], [-2.589, 7.187, 18.823], [0.481, 5.631, 18.814], [-0.209, 0.419, 18.928], [-3.276, 1.951, 18.926], [1.351, 3.485, 19.95], [-1.759, 5.043, 19.955], [-4.134, 4.098, 20.048], [-1.049, 2.568, 20.061], [2.458, 5.758, 21.31], [-0.613, 7.262, 21.294], [-3.001, 6.38, 21.481], [0.072, 4.801, 21.411]]}, "structure_relaxed_in_r2scan": {"lattice_angstrom": [[3.079, 6.157, 0.0], [-6.157, 3.079, 0.0], [-0.93, 2.771, 37.387]], "species": ["Si", "Si", "Ti", "Ti", "Ti", "Si", "Si", "Ti", "Ti", "Si", "Si", "Ti", "Ti", "Si", "Si", "Si", "Si", "Si", "C", "C", "C", "C", "C", "Si", "Si", "Si", "Si", "Si", "C", "C", "C", "C", "C", "Si", "Si", "Si", "Si", "Si", "C", "C", "C", "C", "C", "Si", "Si", "Si", "Si", "Si", "C", "C", "C", "C", "C", "Si", "Si", "Si", "Si", "Si", "C", "C", "C", "C", "C", "Si", "Si", "Si", "Si", "Si", "C", "C", "C", "C", "C", "Si", "Si", "Si", "Si", "Si", "C", "C", "C", "C", "C", "Si", "Si", "Si", "Si", "Si", "C", "C", "C", "C", "C", "Si", "Si", "Si", "Si", "Si", "C", "C", "C", "C", "C", "Si", "Si", "Si", "Si", "Si", "Ti", "Si", "Ti", "Si", "Ti", "Si", "Ti", "Si", "Ti", "Ti", "Ti", "Si", "Si", "Si", "Si", "Ti", "Ti", "Ti", "Ti", "Si", "Si", "Si", "Si", "Ti", "Ti", "Ti", "Ti", "Si", "Si", "Si", "Si", "Ti", "Ti", "Ti", "Ti", "Si", "Si"], "cartesian_positions_angstrom": [[-0.474, 6.666, -14.952], [2.534, 5.156, -14.911], [-1.199, 1.481, -14.764], [-4.303, 3.003, -14.738], [1.449, 2.885, -13.641], [-2.308, 6.878, -13.494], [0.73, 5.323, -13.342], [-1.648, 4.406, -13.384], [0.01, 7.587, -12.461], [-0.673, 2.315, -12.382], [-3.848, 3.9, -12.297], [-3.197, 8.946, -12.251], [-3.01, 6.155, -11.139], [-1.117, 4.541, -10.483], [1.27, 4.73, -10.391], [-4.964, 4.495, -10.341], [-1.321, 7.85, -10.333], [-1.656, 1.534, -10.292], [-4.61, 6.136, -9.362], [-1.569, 6.164, -9.34], [-1.522, 3.104, -9.261], [1.528, 6.174, -9.181], [-4.616, 3.103, -9.138], [0.005, 3.073, -8.188], [-3.081, 6.144, -8.196], [-0.031, 6.172, -8.172], [-3.055, 3.123, -8.146], [3.064, 6.142, -8.124], [-0.005, 4.618, -7.096], [-3.093, 7.67, -7.08], [-3.088, 1.553, -7.078], [0.007, 1.549, -7.07], [-3.069, 4.642, -7.065], [-1.542, 1.544, -5.991], [-1.544, 7.696, -5.99], [1.531, 4.614, -5.992], [-1.534, 4.624, -5.985], [-4.618, 4.625, -5.983], [-4.621, 3.08, -4.901], [1.536, 3.082, -4.895], [1.541, 6.157, -4.904], [-1.542, 3.082, -4.899], [-1.534, 6.16, -4.897], [0.0, 6.157, -3.81], [-3.079, 3.079, -3.81], [-3.079, 6.157, -3.81], [0.0, 0.0, -3.81], [0.0, 3.079, -3.81], [-3.079, 1.539, -2.721], [-3.079, 4.618, -2.721], [-3.079, 7.696, -2.721], [0.0, 1.539, -2.721], [0.0, 4.618, -2.721], [1.539, 4.618, -1.633], [-1.539, 1.539, -1.633], [-1.539, 4.618, -1.633], [-1.539, 7.696, -1.633], [-4.618, 4.618, -1.633], [1.539, 6.157, -0.544], [-1.539, 3.079, -0.544], [-1.539, 6.157, -0.544], [-4.618, 3.079, -0.544], [1.539, 3.079, -0.544], [-3.079, 6.157, 0.544], [0.0, 0.0, 0.544], [0.0, 3.079, 0.544], [0.0, 6.157, 0.544], [-3.079, 3.079, 0.544], [-3.079, 7.696, 1.633], [0.0, 1.539, 1.633], [0.0, 4.618, 1.633], [-3.079, 1.539, 1.633], [-3.079, 4.618, 1.633], [-1.539, 4.618, 2.721], [-1.539, 7.696, 2.721], [-4.618, 4.618, 2.721], [1.539, 4.618, 2.721], [-1.539, 1.539, 2.721], [-1.539, 6.157, 3.81], [-4.618, 3.079, 3.81], [1.539, 3.079, 3.81], [1.539, 6.157, 3.81], [-1.539, 3.079, 3.81], [-0.003, 3.075, 4.893], [-0.003, 6.155, 4.902], [-3.081, 3.086, 4.892], [-3.076, 6.154, 4.902], [0.002, -0.001, 4.895], [-3.072, 1.558, 5.972], [0.022, 1.54, 5.985], [-3.087, 7.695, 5.986], [-0.03, 4.6, 5.994], [-3.081, 4.614, 6.004], [-1.53, 7.709, 7.053], [-1.517, 1.55, 7.046], [1.506, 4.606, 7.056], [-4.608, 4.623, 7.098], [-1.563, 4.599, 7.121], [1.491, 6.162, 8.063], [-1.555, 6.172, 8.136], [-4.601, 3.079, 8.177], [-1.5, 3.038, 8.215], [1.534, 3.086, 8.226], [-3.17, 9.047, 9.143], [-0.007, 6.291, 9.186], [-3.052, 6.564, 9.214], [-3.012, 2.692, 9.279], [0.01, 3.13, 9.404], [-4.472, 4.368, 10.252], [-0.028, 4.845, 11.115], [-0.582, 7.409, 11.418], [-2.905, 6.117, 11.457], [2.556, 5.507, 11.536], [-1.405, 1.682, 12.379], [0.902, 2.757, 12.52], [-4.539, 3.34, 12.553], [-2.108, 4.134, 12.649], [0.457, 5.583, 13.722], [-2.582, 7.179, 13.818], [-3.229, 1.937, 13.956], [-0.23, 0.401, 14.022], [1.35, 3.489, 14.94], [-1.722, 5.035, 14.969], [-4.117, 4.087, 15.089], [-1.037, 2.567, 15.098], [2.483, 5.752, 16.369], [-0.585, 7.298, 16.342], [-2.985, 6.369, 16.454], [0.098, 4.821, 16.446], [-4.524, 3.289, 17.468], [-1.442, 1.754, 17.463], [0.952, 2.699, 17.594], [-2.12, 4.237, 17.6], [-2.578, 7.172, 18.831], [0.485, 5.612, 18.835], [-0.194, 0.414, 18.967], [-3.261, 1.95, 18.954], [1.365, 3.484, 19.98], [-1.743, 5.043, 19.984], [-4.117, 4.097, 20.068], [-1.035, 2.562, 20.095], [2.488, 5.782, 21.353], [-0.586, 7.296, 21.317], [-2.985, 6.389, 21.523], [0.09, 4.815, 21.44]]}}], "notes_on_the_results": {"notes": ["the search could add or remove atoms at the chemical potentials given, as if from a reservoir, and the interface energy includes what that gained; had the two crystals been their only source, with pure elements left over, the same cells would give 2.58 J/m², or less if those elements reacted in turn"]}, "run_times": ["structure search with the learned potential PET-MAD, 3 runs (106 to 161 atoms): 466 to 712 s each on 16 vCPUs (Intel Xeon).", "r²SCAN relaxation in our DFT code, 2 runs (106 to 145 atoms): 54 to 113 s each on 16 vCPUs (AMD EPYC).", "r²SCAN single point in our DFT code (106 atoms): 155 s on 16 vCPUs (AMD EPYC).", "r²SCAN single point in our DFT code (145 atoms): 112 s on 16 vCPUs (AMD EPYC)."]}